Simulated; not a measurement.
{"formula": "AgZn3Ga12", "space_group": "C2/m", "property": "orbital make-up of the electronic states", "method": {"name": "r²SCAN, with Löwdin's projections of the states", "program": "our DFT code", "known_error": "In our tests on 61 crystals, our DFT code and VASP agreed within 0.05 eV on a centre and 1 point on a share nine times in ten, but another choice of orbitals often changes a share by 10 to 60% of itself, and typically moves a centre by 0.1 eV, or by 0.3 for an early metal's d and 0.7 for a metal's p."}, "notes": ["Our DFT code projects the states on free atoms' orbitals, made orthogonal by Löwdin's method, and our own script averages over energy, so counts and shares are approximate.", "A shell's centre is the mean energy of the middle 80% of its filled states, over all its element's atoms, and its marks are the means around their 10% and 90% points. Its count includes its share of the bonds, so a formally empty shell has one too.", "In our tests against measurement (in arXiv:1505.05245 and arXiv:2007.11150), r²SCAN put the d states of Zn and Cd 1.6 to 3.2 eV too high.", "Energies are from the Fermi level, and states are counted down to −12 eV, or −17 for Zn 3d, Ga 4s and Ga 4p. A shell may have gaps between its marks, so its centre is a mean and needn't be a level. Weight in a distant band can pull a mark far out, and the centre too.", "Densities of states are of both spins, and are converged to about 5%, except beside narrow peaks and in dips. Those at the Fermi level are averaged over about 0.1 eV, so beside a steep edge they take in its tail.", "The rest of the states lies in shells that aren't named, such as most elements' outer s, or in no orbital, as between the atoms. Most metals' empty p shells aren't projected on, so their neighbours' counts and shares take in part of that weight."], "caution": "The crystal's structure or ground state is in some doubt; see the notes after the results.", "structure": {"cell": {"a": 5.342, "b": 7.583, "c": 14.114, "beta": 100.87}, "sites": [["Ag", "2a", 0, 0, 0], ["Zn", "2d", 0, 0.5, 0.5], ["Zn", "4i", 0.6164, 0, 0.728], ["Ga", "2b", 0, 0.5, 0], ["Ga", "2c", 0, 0, 0.5], ["Ga", "4i", -0.1244, 0, 0.2576], ["Ga", "8j", 0.3102, 0.2499, 0.6186], ["Ga", "8j", 0.1864, 0.2609, 0.8759]], "relaxed_in": "r²SCAN", "starting_structure": "a calculated one from the Alexandria database"}, "values": {"filled_shells": {"Ag 4d": {"electrons_per_atom": 9.7, "centre_eV": -5.44, "lower_mark_eV": -6.4, "upper_mark_eV": -4.1}, "Zn 3d": {"electrons_per_atom": 9.9, "centre_eV": -7.77, "lower_mark_eV": -8.1, "upper_mark_eV": -7.4}, "Ga 4s": {"electrons_per_atom": 1.3, "centre_eV": -5.77, "lower_mark_eV": -10.0, "upper_mark_eV": -1.3}, "Ga 4p": {"electrons_per_atom": 2.1, "centre_eV": -4.14, "lower_mark_eV": -9.0, "upper_mark_eV": -0.7}}, "states_at_the_fermi_level_per_eV_per_atom": 0.33, "mean_states_per_eV_per_atom_in_ranges_from_the_fermi_level": {"−1.5 to 0 eV": 0.35, "−0.3 to 0 eV": 0.31, "0 to 0.3 eV": 0.33, "0 to 1.5 eV": 0.36}, "shares_at_the_fermi_level_percent": {"Ga 4p": 66, "Ga 4s": 21, "Ag 4d": 1, "Zn 3d": 1, "the rest": 11}, "states_at_the_fermi_level_per_eV_per_atom_of_its_element": {"Ag 4d": 0.068, "Zn 3d": 0.012, "Ga 4s": 0.091, "Ga 4p": 0.29}}, "ground_state": {"method": "r²SCAN", "program": "our DFT code", "energy_above_hull_meV_per_atom": 133, "magnetic_order": "none"}, "notes_on_the_results": {"notes": ["Within 1.5 eV of the Fermi level the density of states, per eV and atom and averaged over about 0.1 eV, is highest (0.39) at +0.80 eV. Within 1.5 eV of the Fermi level it is lowest (0.31) at −0.25 eV.", "The remaining notes are on the crystal's structure and ground state.", "The crystal's relaxation moved far from the starting structure."]}, "run_times": {"this_property": ["Our DFT code, r²SCAN single point with density of states (16 atoms, 192 k-points, 1,125-point k-mesh for the density of states): 41 s on 16 vCPUs (AMD EPYC)."]}}